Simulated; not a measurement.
{"series": "cyclo[C(CH2CH3)(SiCl)CHCHCHCH]*, on the clean faces of conductors", "what_changes": "the face", "about": "These values are gathered from the members' own records, and the series may have further members that aren't given here. A pair of members is compared in the methods that have both. The methods disagree on it if two put it in opposite orders, each by more than any stated margin, and it's otherwise too close to tell if one is within that margin. Signs are counted likewise. A percentage is null where the mean size is within the margin. Agreement between methods doesn't show that they're right.", "quantities": [{"quantity": "the energy of 7 CH4(g) + SiH4(g) + HCl(g) → cyclo[C(CH2CH3)(SiCl)CHCHCHCH]* + 12 H2(g), in eV", "methods_and_checks": ["Plane-wave PAW DFT. rev-vdW-DF2 made the structures and vibrations, from starts that learned potentials proposed, and r²SCAN+rVV10, optB88-vdW and RPBE are single points on those structures. optB88-vdW is close kin to rev-vdW-DF2, so their agreement shows little, and RPBE has no dispersion, so it binds large fragments too weakly. A star marks what is adsorbed. Each fragment is alone in its cell on a clean face, where a film that grows is crowded and rough. Energies are electronic, with no zero-point energy unless they say so. Against 9 binding energies of H, O and small molecules on Ru, Rh and Ir, derived from measurements, the mean absolute error was 0.33 eV (29% of the mean size) in rev-vdW-DF2, 0.49 (43%) in r²SCAN+rVV10, 0.33 (29%) in optB88-vdW and 0.29 (25%) in RPBE. In rev-vdW-DF2, all of them were too strong. RPBE's error is mostly that of NH₃ and two alkanes, which it binds too weakly or not at all. In rev-vdW-DF2, 7 differences between them of over 0.2 eV (0.61 on average) were 25% off, and 100% had the right sign. So rev-vdW-DF2 missed our pass mark (0.2 eV and 25%, with differences under 50% off and 85% right in sign). Trends between faces are barely tested. No measured case had a halogen, a precursor or a large ligand, or was on Mo or a compound."], "members": [{"member": "CoSi₂(110)", "rev-vdW-DF2": 4.65, "r²SCAN+rVV10": 5.36, "optB88-vdW": 4.56, "RPBE": 7.33}, {"member": "CoSi₂(111)", "rev-vdW-DF2": 5.05, "r²SCAN+rVV10": 5.67, "optB88-vdW": 5.05, "RPBE": 7.77}, {"member": "CsCl-type RuSi(110)", "rev-vdW-DF2": 4.37, "r²SCAN+rVV10": 5.22, "optB88-vdW": 4.55, "RPBE": 7.37}, {"member": "IrSi(011)", "rev-vdW-DF2": 3.73, "r²SCAN+rVV10": 4.29, "optB88-vdW": 3.89, "RPBE": 6.74}, {"member": "NiSi(010)", "rev-vdW-DF2": 3.84, "r²SCAN+rVV10": 4.37, "optB88-vdW": 3.89, "RPBE": 6.69}, {"member": "NiSi(111)", "note": "It moves an atom of the slab by 1.14 Å, so it doesn't simply lie on the face as that was cut. In DFT 1 of its 6 starts didn't stay whole, and the lowest of those became [CH3][CH2][C]12[CH][CH][CH][CH]1[Si]2[Cl]*, so this minimum may be a high and short-lived one, whose energy is no guide to how strongly the face binds it.", "rev-vdW-DF2": 4.17, "r²SCAN+rVV10": 4.85, "optB88-vdW": 4.18, "RPBE": 6.8}, {"member": "NiSi₂(111)", "rev-vdW-DF2": 5.09, "r²SCAN+rVV10": 5.88, "optB88-vdW": 5.03, "RPBE": 7.63}, {"member": "δ-Ni₂Si(100)", "rev-vdW-DF2": 3.87, "r²SCAN+rVV10": 4.57, "optB88-vdW": 3.98, "RPBE": 6.68}], "agreement": {"margin": 0.05, "all methods but RPBE": {"on_each_member's_sign": {"agree": 8, "disagree": 0}, "on_each_pair's_order": {"agree": 24, "disagree": 0, "too_close_to_tell": 4}}, "all methods": {"on_each_member's_sign": {"agree": 8, "disagree": 0}, "on_each_pair's_order": {"agree": 23, "disagree": 2, "too_close_to_tell": 3}}, "r²SCAN+rVV10 against rev-vdW-DF2": {"on_each_member's_sign": {"agree": 8, "disagree": 0}, "on_each_pair's_order": {"agree": 26, "disagree": 0, "too_close_to_tell": 2}, "mean_difference": 0.68, "mean_absolute_difference_as_percent_of_the_mean_size": 15.6, "mean_absolute_difference_in_changes_between_members_as_percent_of_their_mean_size": 20.3}, "optB88-vdW against rev-vdW-DF2": {"on_each_member's_sign": {"agree": 8, "disagree": 0}, "on_each_pair's_order": {"agree": 24, "disagree": 0, "too_close_to_tell": 4}, "mean_difference": 0.045, "mean_absolute_difference_as_percent_of_the_mean_size": 1.9, "mean_absolute_difference_in_changes_between_members_as_percent_of_their_mean_size": 18.6}, "RPBE against rev-vdW-DF2": {"on_each_member's_sign": {"agree": 8, "disagree": 0}, "on_each_pair's_order": {"agree": 23, "disagree": 1, "too_close_to_tell": 4}, "mean_difference": 2.78, "mean_absolute_difference_as_percent_of_the_mean_size": 64.0, "mean_absolute_difference_in_changes_between_members_as_percent_of_their_mean_size": 31.7}}}]}